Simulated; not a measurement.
{"formula": "CrZrTe4", "space_group": "P2/m", "property": "plasma frequency and Fermi velocity", "method": {"name": "r²SCAN+rVV10", "program": "The DFT code and BoltzTraP2 26.3.1", "known_error": "In our tests on 28 metals, its plasma frequencies missed the measured ones by 13% in the median and were mostly too high, most of all in the magnets Fe and FeSn, at 1.7 and 2.6 times the measured."}, "notes": ["BoltzTraP2 interpolated the bands from 850 irreducible k-points. The sums over the Fermi surface are at 300 K, without spin–orbit coupling. The plasma frequency is Drude's, unscreened. All electrons are taken to have one mean free path λ, which isn't calculated. Correlations that make electrons heavier are left out.", "These are the figures of the magnetic order that is given, and can change much with that order.", "The remaining notes are on the crystal's structure and ground state.", "r²SCAN+rVV10 can give a metal moments that are too large, or that the real one lacks, and can choose the wrong order."], "caution": "The crystal's structure or ground state is in some doubt; see the notes after the results.", "values": {"plasma_frequency_eV": 3.1, "rms_fermi_velocity_1e5_m_per_s": 5.25, "resistivity_times_mean_free_path_1e-16_ohm_m2": 28.9, "lowest_plasma_frequency_eV": 2.45, "highest_plasma_frequency_eV": 3.62, "resistivity_times_mean_free_path_along_best_axis_1e-16_ohm_m2": 22.2, "resistivity_times_mean_free_path_along_worst_axis_1e-16_ohm_m2": 44.5, "spin_polarisation_of_current_percent": 7}, "structure": {"cell": {"a": 6.659, "b": 3.919, "c": 6.566, "beta": 90.61}, "sites": [["Cr", "1a", 0, 0, 0], ["Zr", "1e", 0.5, 0.5, 0], ["Te", "2m", 0.3197, 0, 0.7323], ["Te", "2n", 0.1509, 0.5, 0.2501]], "relaxed_in": "r²SCAN+rVV10", "starting_structure": "a calculated one, made by putting other elements into a structure from the Materials Project or the Crystallography Open Database and relaxing it with the learned potential PET-OMat"}, "ground_state": {"method": "r²SCAN+rVV10", "program": "dft", "energy_above_hull_meV_per_atom": 51, "magnetic_order": "ferromagnetic", "kind_of_order_is_decided_in_this_method": false}, "notes_on_the_results": {"notes": ["The plasma frequency is 3.62 eV along b, 3.12 at 10° from a and 2.45 at 10° from the normal to the ab plane, with a root mean square of 3.10.", "The resistivity times λ is 22.2 × 10⁻¹⁶ Ω m² along b, 27.7 at 10° from a and 44.5 at 10° from the normal to the ab plane, with a harmonic mean of 28.9.", "The mean plasma frequency is 2.27 eV for the majority spin and 2.11 eV for the minority spin, which add in squares. In these sums the two spins have 0.26 and 0.12 states per eV and atom, with root-mean-square velocities of 4.62 and 6.44 × 10⁵ m/s. With one relaxation time, the current's spin polarisation is 7%, in favour of the majority spin.", "The remaining notes are on the crystal's structure and ground state.", "The magnetic order is undecided, since the lowest states are too close to rank with confidence."]}, "run_times": {"this_property": ["r²SCAN+rVV10 single point with band energies, 5 runs (6 atoms, 512 k-points, spin-polarised): from 14 s (bands at 117 k-points) to 33 s (bands at 850 k-points) on 16 vCPUs, summing to 2.1 min.", "BoltzTraP2, band interpolation and Boltzmann transport, 3 runs (6 atoms, 6 bands): from 6 s (117 irreducible k-points) to 8 s (850 irreducible k-points) on 4 vCPUs (AMD EPYC), summing to 21 s.", "Together these used 34 vCPU-minutes."]}}